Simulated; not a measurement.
{"formula": "Mg2GeSiN4", "space_group": "Pmn2_1", "property": "point defect", "of": {"defect": "Al on Ge's site"}, "method": {"name": "HSE06 supercell at one k-point, with the atoms held where r²SCAN left them after a search in PBEsol, and corrected for its size", "program": "VASP 6.6.1, with our DFT code for the band gap and the permittivities, and pydefect 0.10.1 for the correction", "known_error": "Only two deep acceptors' levels were checked, which were 0.06 and 0.13 eV deeper than measured; it binds localised holes less deeply than our study in r²SCAN, by up to 2 eV in the widest gaps."}, "notes": ["Charges from +1 to −1 were calculated, in a supercell of 64 atoms whose images lie 9.8 Å apart. There, at one mean-value k-point, away from Γ, VASP relaxed nine defect structures with PBEsol, and then, with r²SCAN, the best at each charge that the defect held. A relaxation stops, often at its first step in the second functional, once it is predicted to gain under 4 meV more in the first or 8 meV in the second, and that gain is counted. One that runs out of steps may have up to 50 meV left. The size correction (after Kumagai and Oba) uses a static permittivity of 7.2 to 9.1 by axis.", "Only the nearest neighbours are listed, so longer bonds may be left out.", "The remaining notes are on the crystal's structure and ground state.", "The gap in r²SCAN is typically 20 to 30% too narrow, by our tests."], "caution": "Some of these results are doubtful; see the notes after them.", "values": {"host_band_gap_eV": 3.97, "stable_charges": [0, -1], "further_charges_may_be_stable": true, "transition_levels": [{"charges": "0/-1", "above_valence_band_eV": 0.75, "below_conduction_band_eV": 3.22}]}, "structure": {"cell": {"a": 6.137, "b": 5.701, "c": 5.083}, "sites": [["Mg", "4b", 0.2497, 0.1688, 0], ["Ge", "2a", 0, 0.3494, 0.4904], ["Si", "2a", 0, 0.657, 0.99], ["N", "2a", 0, 0.377, 0.1261], ["N", "2a", 0, 0.6393, 0.6487], ["N", "4b", 0.2395, 0.8121, 0.0858]], "relaxed_in": "r²SCAN", "starting_structure": "a calculated one from the Alexandria database"}, "ground_state": {"method": "r²SCAN", "program": "our DFT code", "energy_above_hull_meV_per_atom": 55, "magnetic_order": "none"}, "notes_on_the_results": {"notes": ["VASP then ran HSE06 on two of the defect's structures and on the perfect cell, with the atoms held. Those are the states that were stable in r²SCAN or might become so, and the hybrid hasn't tested any other charge. The valence-band top is the perfect cell's highest level, moved by r²SCAN's step from its k-point to the true top, and the gap of 4.0 eV is HSE06's by our DFT code.", "As the Fermi level rises through the gap, the defect's charge goes from 0 to −1. (0/−1) lies 0.75 eV above the valence-band top and 3.22 eV below the conduction-band bottom. No positive state was found to be stable in the gap (but no starting structure put a second hole into the first one's distortion).", "Counting from the valence-band top, the study from r²SCAN's energies, in the same gap, has (0/−1) at 1.04 eV. That study's energy at a charge of 0 isn't plain r²SCAN's, whose self-interaction tends to spread a carrier. The trapped hole's energy is taken from its orbital, as calculated in the same structure without that carrier.", "At a charge of −1, it has 4 N at 1.85 to 1.92 Å, where Ge had 4 N at 1.84 to 1.91 Å. At a charge of 0, with one unpaired electron and 54% of the atoms' spin on one N, it has 4 N at 1.86 to 1.92 Å, where Ge had 4 N at 1.84 to 1.91 Å.", "With self-interaction taken out, the study in r²SCAN traps a hole 1.04 eV from the valence-band top, at a charge of 0. Methods can differ by half an eV or more on such a carrier, even on one structure.", "HSE06 often makes so wide a gap too narrow, by a few tenths of an eV or, in the widest, by over 2 eV, so levels may lie further from one edge or both than is given, and one just inside the true gap may be missed."]}, "run_times": {"this_property": ["Our DFT code, r²SCAN single point (16 atoms, 54 k-points): 10 s on 4 vCPUs (Intel Xeon 6975P-C).", "Our DFT code, HSE06 single point (16 atoms, 36 k-points): 36 s on 16 vCPUs (Intel Xeon).", "Our DFT code, r²SCAN single point with band energies (16 atoms, 108 k-points, bands at 4 k-points): 10 s on 4 vCPUs (AMD EPYC 9R45).", "Our DFT code, r²SCAN DFPT Γ-point phonons, permittivity and Born charges with their ground state (16 atoms, 54 k-points, further k-points of its own for the field's response): 78 s on 4 vCPUs (AMD EPYC 9R45).", "pydefect, finite-size charge corrections, 18 runs: 2 to 4 s each on 4 vCPUs, summing to 43 s.", "Its runs, timed or not, include those on the perfect crystal, and the semilocal search for the defect's structures."]}}